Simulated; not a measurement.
{"film": "amorphous In–Ga–Zn oxide (In:Ga:Zn = 1:3:6)", "defect": "one or two trapped holes", "series": "Trapped holes in amorphous In–Ga–Zn oxide (In:Ga:Zn = 1:3:6), from site to site", "method": "Plane-wave PAW DFT in our DFT code, at the one k-point (¼, ¼, ¼) and at the film's own fixed lattice. r²SCAN found the structures, with the middle of a smooth cutoff at 330 eV in the searches and then at 540 eV. HSE06, DD-PBE0 and HISS are single points at those structures, at 510 eV. DD-PBE0 has 1/ε∞ = 0.288 of exact exchange, by the film's calculated ε∞, and HISS is a double range-separated hybrid. An even number of electrons was relaxed without spin, and then tested for a lower magnetic state in r²SCAN, but not in the hybrids. \"HSE06, relaxed\" is no single point, but has each structure converged again in HSE06. At each charge DFT relaxed starting structures about the site. Where a first round of those gave a form of the wanted sort, with an even number of electrons, a learned potential proposed more. The lowest form of that sort was taken, which needn't be the lowest in the cell. Where hops were searched, it then settled, step by step, into any lower minimum that it reaches with its charge kept, either over less than 0.2 eV or, if that minimum is no hop away, by a way no higher than its lowest hop. The film wasn't annealed about it. No atom comes or goes, and charge 0 is the perfect film. At +2 two O are bonded, as a peroxide. The first starts lay within about 3.5 Å of the chosen O, and were followed wherever they relaxed to. At +1 one hole is trapped, within 4.2 Å of the chosen O, and may lie on other atoms. A single hole counts as trapped if two atoms have at least 0.45 of its spin in r²SCAN, by Hirshfeld's moments. r²SCAN tends to spread a hole, and to distort the film too little about it. It may find none where a hybrid would, and the hybrids' single points may bind one too weakly. That, or a missed form, would make the correlation energy U too low. So a hole was also relaxed in HSE06 directly, with the metals pushed back from one O near the defect, and the spin set there. It began from r²SCAN's lowest minimum, or from the form with no hole, and r²SCAN's starts may include its result. In \"HSE06, relaxed\", levels and comparisons between sites take the lower of the two forms, unless that hole went over 4.2 Å away. Where it's over 0.1 eV the lower, those comparisons leave out the other methods' values that involve this charge, as a film's means always do. They leave out those values in every method where HSE06's hole didn't stay at the defect, and r²SCAN's lies over 0.2 eV above one that spread or went elsewhere. A formation energy has the Fermi level at the same method's conduction edge and has Kumagai and Oba's correction for a charge's images. A level (q/q′) is the Fermi level at which those charges' lowest forms tie. Unless they say otherwise, levels are counted from the same method's conduction edge in the perfect cell, with its atoms at rest, so a positive one is in the band. The valence edge is that cell's highest filled level, and a level under it means that the holes would rather be in the band. Two charges' forms may lie at different places, and what is calculated from both then includes the energy of that move. The edges are from a 2×2×2 mesh through Γ. Electrons that spread over more than a quarter of the atoms are the band's, and give no value. Atoms' charges and spins, lengths and harmonic wavenumbers are r²SCAN's, the last with all but the defect's own atoms held. A free energy adds the ideal gases, those atoms' modes and an O₂'s spin states, less the chosen O's three modes for each O of the film that those atoms include or replace, and no other change in the film's vibrations or edges. To see whether the glass itself had relaxed, each of r²SCAN's forms was undone and relaxed, which can miss a gain. A form one hop away wasn't, and may include one. It's the end of a hop that was recorded, and others may end lower. In, Ga and Zn count as bonded to O, F or N within 2.65, 2.35 and 2.5 Å, and to Cl within 0.35 more. Two anions are bonded within 2.1 Å, or 2.3 with Cl. A metal's count of O leaves out an added O₂. Its bond to O is broken or made if it passes that length by 0.15 Å on both sides. Coordinates are in Å from the middle of the defect's anions, or from the O that has most of a lone hole, as are a form's distances to the chosen site and to other forms. The film's change leaves out any atom that is added or taken out, with its bonds.", "film's_making": "The film is modelled by 8 cubic, periodic and stoichiometric cells of 154 atoms, with no surface and no hydrogen of their own. A learned potential cooled each from a melt, at 10 K/ps from 1,900 to 700 K, at no pressure. r²SCAN relaxed the cells to zero pressure, though a cube keeps a shear stress of about 1 GPa, and aged them: it put a vacancy (neutral, and +2) or a proton at each O, or a hydride beside each metal atom, relaxed, undid that and relaxed again, and kept any form that was over 0.04 eV lower with no O–O or metal–metal bond. A wider search can still find lower ones. A sputtered or ALD film isn't made so, and its structure may differ.", "known_errors": "At 30 sites of ten such defects in three compositions, r²SCAN's search was repeated with up to twice the starts and other random shakes. Of their 55 forms, 51 kept their energy within 0.05 eV. The other four differed by 0.3 to 0.5 eV (20 to 35% of r²SCAN's mean gap), two each way, so a search can miss a lower form. In cells four times as large, relaxed again in r²SCAN at the lower cutoff and with no new search, 55 formation energies moved by 0.13 eV, and 39 levels by 0.12 (root mean squares; both about 9% of that gap). Those of charged added O, of two holes and of two trapped electrons moved by up to 0.5. One lone hole spread further there. At the same structures, 16 r²SCAN levels differed in VASP by 0.04 eV, and 47 formation energies by 0.08 (root mean squares; 3 and 6% of that gap). From each method's conduction edge, 27 two-electron levels of added O, and of N, F or Cl in an O's place, lay on average 0.60 eV higher in r²SCAN than in the RPA with G₀W₀'s edge, and 0.42 higher in HSE06 (20 and 14% of G₀W₀'s gap). DD-PBE0's and HISS's differed from the RPA's by 2 and 4% of it (root mean squares).", "lab_check": "No energy or level of this defect in an amorphous film was compared with a measurement, so those and their trends with composition are unchecked. We found no sound measured energy of a peroxide of In, Ga or Zn. In crystals, the enthalpies of making Li₂O₂, SrO₂ and BaO₂ from their metals' oxides and O₂ were compared with measured ones, at 298 K and with r²SCAN's harmonic modes. HSE06's were too high by 0.29 eV for each added O (a root mean square; 49% of their size), which misses our bar of 0.2 eV, DD-PBE0's by 49%, HISS's by 41% and r²SCAN's by 27%. HSE06's changes between metals were off by 17% of the measured changes, within our bar of 50%. In crystalline β-Ga₂O₃ a spin resonance is put down to a hole that traps itself on one O, though that is disputed. r²SCAN's search found none there, which is a miss. HSE06's direct relaxation was added after that, and so doesn't count, but traps one, with its level 0.14 eV (3% of the gap) over the valence edge. HSE06's gap of amorphous InGaZnO₄ is 21% under measured ones, and DD-PBE0's and HISS's are 8 to 9% over.", "cell": {"atoms": "In7 Ga21 Zn42 O84", "side_Å": 12.38, "film's_density_g/cm³": 5.44}, "site": "cell 2, site 138, an O that was chosen for having the largest share of its cell's highest filled level in r²SCAN", "that_O_in_the_perfect_film": {"its_metals_(and_how_many_O_each_has)": "Zn at 1.93 Å (4 O), Zn at 2.02 Å (4 O), Zn at 2.03 Å (4 O), Zn at 2.13 Å (5 O)", "Bader_charge_e": -1.27, "electron's_potential_energy_over_the_mean_at_O_eV": 0.34, "atoms_within_3.5_Å_of_it_xyz": "O 0.00 0.00 0.00; Zn -1.39 -0.11 1.34; Zn -0.28 -1.87 -0.71; Zn -0.08 1.14 -1.68; Zn 1.57 0.87 1.15; O 1.77 0.90 -2.07; O 2.86 -0.67 0.45; Ga 2.56 -0.56 -1.41; O 0.91 0.12 2.83; O 1.58 -2.21 -1.37; O -1.97 1.14 -2.10; O -3.18 -0.10 0.40; O -1.86 -1.86 -1.87; O 0.85 2.88 1.24; O -1.27 -1.74 2.44"}, "cell's_gap_eV": {"r²SCAN": 1.45, "HSE06": 2.64, "DD-PBE0": 3.71, "HISS": 3.54, "HSE06, relaxed": 2.67}, "calculated_static_permittivity_in_the_correction": 11.7, "charges": [{"charge": "+2", "starting_structures": "66, of which 4 shared their charge with a band, or had no bond to hold it", "it_is": "a peroxide ion", "bonds": ["O–O at 1.489 Å"], "its_anions": [{"atom": "O", "its_metals_(and_how_many_O_each_has)": "Zn at 2.01 Å (4 O), Zn at 2.09 Å (4 O), Zn at 2.14 Å (5 O)", "Bader_charge_e": -0.7}, {"atom": "O", "its_metals_(and_how_many_O_each_has)": "Ga at 1.92 Å (4 O), Zn at 1.97 Å (4 O)", "Bader_charge_e": -0.7}], "from_the_chosen_site_Å": 3.13, "film's_change": {"furthest_move": "O by 1.90 Å", "move_over_0.5_Å": "9 O, 4 Zn and 2 Ga", "bonds_broken": "4 Ga–O and 8 Zn–O", "bonds_made": "3 Ga–O and 5 Zn–O"}, "atoms_within_3.5_Å_xyz": "O 0.31 -0.53 0.42; O -0.31 0.53 -0.42; Zn 2.10 -0.38 -0.49; Ga -0.52 -0.32 -2.12; Zn -2.05 1.11 0.30; Zn -0.08 -0.29 2.46; Zn -0.31 -2.53 -0.05; O 1.27 -0.71 -2.30; O -2.07 0.14 2.07; O -1.33 -2.01 -1.80; O -0.48 -2.16 2.25; O 3.02 1.32 -0.23; O -3.28 0.12 -0.84", "its_own_atoms'_wavenumbers_cm⁻¹": [868, 552, 439, 343, 323, 239], "formation_energy_eV": {"r²SCAN": 2.97, "HSE06": 3.34, "DD-PBE0": 4.2, "HISS": 3.89, "HSE06, relaxed": 3.37}, "of_which_the_images'_correction_in_r²SCAN_eV": 0.33}, {"charge": "+1", "starting_structures": "11, of which 10 spread the hole over many atoms", "atoms_with_at_least_0.1_of_the_hole's_spin": [{"atom": "O", "its_metals_(and_how_many_O_each_has)": "Ga at 1.88 Å (4 O), Zn at 1.92 Å (4 O), Zn at 2.12 Å (5 O)", "Bader_charge_e": -1.02, "spin": 0.45}, {"atom": "O", "its_metals_(and_how_many_O_each_has)": "Zn at 1.93 Å (4 O), Zn at 1.94 Å (4 O), Zn at 1.97 Å (5 O)", "Bader_charge_e": -1.02, "spin": 0.44, "from_the_first_Å": 2.25}], "from_the_chosen_site_Å": 2.94, "film's_change": {"furthest_move": "O by 1.80 Å", "move_over_0.5_Å": "10 O, 3 Zn and 2 Ga", "bonds_broken": "4 Ga–O and 8 Zn–O", "bonds_made": "3 Ga–O and 5 Zn–O"}, "atoms_within_3.5_Å_xyz": "O 0.00 0.00 0.00; Ga -0.32 -0.87 -1.63; Zn -1.71 0.42 0.76; Zn 1.93 -0.85 0.23; O 0.54 -1.78 1.27; O 1.45 -1.35 -1.84; O -1.28 0.20 -2.67; O -3.04 -0.50 -0.37; O -1.17 -2.60 -1.43; O -1.88 -0.56 2.54; O -2.05 2.34 0.84; Zn -0.11 -3.23 0.17; O 3.16 0.70 0.25; Zn 0.13 -1.11 3.04; O 1.69 2.28 -1.70", "formation_energy_eV": {"r²SCAN": 1.79, "HSE06": 2.13, "DD-PBE0": 2.55, "HISS": 2.35, "HSE06, relaxed": 2.13}, "of_which_the_images'_correction_in_r²SCAN_eV": 0.06, "the_hole_as_it_relaxed_in_HSE06_directly,_with_that_method's_lengths_and_spins": {"atoms_with_at_least_0.1_of_the_hole's_spin": [{"atom": "O", "its_metals_(and_how_many_O_each_has)": "Zn at 1.97 Å (4 O), Zn at 1.99 Å (4 O), Zn at 2.07 Å (4 O), Zn at 2.44 Å (5 O)", "spin": 0.31}, {"atom": "O", "its_metals_(and_how_many_O_each_has)": "Zn at 1.90 Å (4 O), Zn at 1.93 Å (4 O), Zn at 2.01 Å (4 O), Zn at 2.05 Å (5 O)", "spin": 0.21, "from_the_first_Å": 2.93}, {"atom": "Zn", "spin": 0.13, "from_the_first_Å": 1.97}, {"atom": "O", "its_metals_(and_how_many_O_each_has)": "Ga at 1.80 Å (4 O), Zn at 1.88 Å (4 O), Zn at 1.98 Å (5 O)", "spin": 0.11, "from_the_first_Å": 2.78}], "from_the_chosen_site_Å": 0.16, "from_the_other_charges'_forms_Å": {"+2": 3.2}, "film's_change": {"furthest_move": "O by 0.20 Å"}, "formation_energy_eV": {"HSE06, relaxed": 2.41}}}], "between_the_charges'_forms_in_r²SCAN_Å": {"+2 and +1": 0.8}, "levels_from_the_conduction_edge_eV": {"(+2/0)": {"r²SCAN": -1.48, "HSE06": -1.67, "DD-PBE0": -2.1, "HISS": -1.95, "HSE06, relaxed": -1.68}, "(+2/+1)": {"r²SCAN": -1.18, "HSE06": -1.2, "DD-PBE0": -1.64, "HISS": -1.55, "HSE06, relaxed": -1.24}, "(+1/0)": {"r²SCAN": -1.79, "HSE06": -2.13, "DD-PBE0": -2.55, "HISS": -2.35, "HSE06, relaxed": -2.13}}, "those_levels_over_the_valence_edge_eV": {"(+2/0)": {"r²SCAN": -0.03, "HSE06": 0.97, "DD-PBE0": 1.61, "HISS": 1.59, "HSE06, relaxed": 0.99}, "(+2/+1)": {"r²SCAN": 0.28, "HSE06": 1.44, "DD-PBE0": 2.07, "HISS": 1.99, "HSE06, relaxed": 1.44}, "(+1/0)": {"r²SCAN": -0.33, "HSE06": 0.51, "DD-PBE0": 1.16, "HISS": 1.19, "HSE06, relaxed": 0.54}}, "correlation_energy_U,_the_second_electron's_level_less_the_first's_eV": {"r²SCAN": -0.61, "HSE06": -0.93, "DD-PBE0": -0.91, "HISS": -0.8, "HSE06, relaxed": -0.9}, "notes": ["At charge +1, the film doesn't go back once the defect is undone, but in r²SCAN stays 0.31 eV over where it began.", "At charge +1, r²SCAN's search also reached a form that is 0.28 eV lower, but isn't counted, as it spreads its hole over many atoms.", "In r²SCAN the level (+2/0) is under the valence edge, so that charge's holes would rather be in the band.", "In r²SCAN the level (+1/0) is under the valence edge, so that charge's holes would rather be in the band."], "note_on_the_runs": "A run of rough relaxations has up to four, with the time of all and the steps of the longest.", "run_times": ["rough r²SCAN relaxations of a search, in our DFT code, 38 runs (154 atoms): 86 to 1,426 s each on 4 vCPUs (AMD EPYC, Intel Xeon).", "relaxations with a learned potential, and not DFT (154 atoms): 6 s on one shared H100.", "r²SCAN relaxation and single point, in our DFT code, 3 runs (154 atoms): 126 to 410 s each on 8 vCPUs (AMD EPYC, AMD EPYC 9755).", "single points in HSE06, DD-PBE0, HISS, with the search for lower states, in our DFT code, 2 runs (154 atoms): 36 to 113 s each on one H100.", "HSE06 relaxation and single point, in our DFT code, 3 runs (154 atoms): 28 to 59 s each on one H100.", "r²SCAN force constants by finite differences, in our DFT code, 2 runs (154 atoms): 167 to 264 s each on 8 vCPUs (AMD EPYC).", "r²SCAN relaxation and single point, in our DFT code (154 atoms): 11 s on one H200.", "rough r²SCAN relaxations of a search, in our DFT code (154 atoms): 44 s on 8 vCPUs (AMD EPYC).", "single points in HSE06, DD-PBE0, HISS, with the search for lower states, in our DFT code (154 atoms): 33 s on one H200.", "HSE06 relaxation and single point, in our DFT code (154 atoms): 37 s on one H200.", "single points in r²SCAN, HSE06, DD-PBE0, HISS, with the search for lower states, in our DFT code (154 atoms): 103 s on one H200.", "single points in HSE06, with the search for lower states, in our DFT code (154 atoms): 30 s on one H200."]}